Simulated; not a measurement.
{"formula": "Ca3GeO", "space_group": "Pm-3m", "property": "electronic permittivity and Born charges", "method": {"name": "HSE06 perturbation theory, with the ions held, on the structure from r²SCAN", "program": "dft", "known_error": "In our tests of HSE06 on 19 crystals without moments, the electronic permittivity was typically 2% from the measured one, and at worst 35% too low."}, "notes": ["The indices and the reflectance, at normal incidence, hold well below the gap and above the vibrations, and the polarisability is by Clausius and Mossotti's relation.", "Tensors have x along a and y in the plane of a and b, and a Born tensor is that of the atom at its site's listed position, with a row for each direction of the field.", "The structure's stability wasn't tested in HSE06.", "The remaining notes are on the crystal's structure and ground state.", "A measured crystal that otherwise matches it is reported with a distortion to a lower symmetry, which the calculated one lacks."], "caution": "Some of these results are doubtful; see the notes after them.", "values": {"electronic_permittivity": 12.8, "refractive_index": 3.58, "principal_refractive_indices": [3.577, 3.577, 3.577], "birefringence": 0.0, "reflectance_below_the_gap": 0.317, "electronic_polarisability_Å3_per_formula_unit": 19.8, "electronic_permittivity_tensor": [[12.8, 0, 0], [0, 12.8, 0], [0, 0, 12.8]], "born_charges_e": [{"site": "Ca", "mean": 2.33, "tensor": [[1.73, 0, 0], [0, 2.63, 0], [0, 0, 2.63]]}, {"site": "Ge", "mean": -3.73}, {"site": "O", "mean": -3.27}]}, "structure": {"cell": {"a": 4.704}, "sites": [["Ca", "3c", 0, 0.5, 0.5], ["Ge", "1a", 0, 0, 0], ["O", "1b", 0.5, 0.5, 0.5]], "relaxed_in": "r²SCAN", "starting_structure": "a calculated one from the Materials Project"}, "ground_state": {"method": "r²SCAN", "program": "dft", "energy_above_hull_meV_per_atom": 0, "magnetic_order": "none"}, "notes_on_the_results": {"notes": ["Where the gap without exact exchange is narrow or closed, as it is here, HSE06's electronic permittivity can be far off.", "The remaining notes are on the crystal's structure and ground state.", "In r²SCAN, a gap as narrow as this crystal's is often half the real one, or less."]}, "run_times": {"this_property": ["HSE06 single point (5 atoms, 5×5×5 k-mesh): 7 s on 16 vCPUs (AMD EPYC).", "HSE06 DFPT permittivity and Born charges with their ground state (5 atoms, 5×5×5 k-mesh, 10×10×10 k-mesh for the field's response in a reduced basis, 3×3×3 k-mesh for the exact exchange in that response): 2.9 min on 16 vCPUs (AMD EPYC).", "Together these used 47 vCPU-minutes."]}}